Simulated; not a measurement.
{"material": "P2₁3 PtAl(111) on P4/mbm Nb₃B₂(100)", "family": "joints between two conductors", "design": {"substrate": "Nb3B2", "film": "PtAl", "fit": 1}, "method": "One abrupt interface between two stoichiometric slabs in vacuum, at 0 K, with the film strained to the substrate. Indices are on the axes of each space group's standard setting. Each crystal was relaxed beforehand in r²SCAN+rVV10 in VASP. The learned potential PET-MAD ranked its faces and endings, and with D3 chose the arrangement, and but for magnetic metals and some other magnets set the film's thinning and inner displacements and each slab's far face, which DFT holds as they are. r²SCAN+rVV10 in our DFT code (PAW, 480 eV, dipole correction) relaxed up to 6 Å on each side of the interface, and the same atoms of each slab alone, for up to three pairs of endings. The values are those of the pair with the highest work of separation less the cost of its two cuts, which is the potential's less what the bare slabs gain in DFT.", "check_against_measurements": {"summary": "The works were compared with published values for 30 pairs. The 6 pairs of solid elements, whose values rest on estimated surface energies, were 0.27 J/m² off (root mean square), but the 24 of a metal on a carbide, nitride or boride, mostly measured as liquid drops and then raised by 28% (the median by which the solid metals' calculated surface energies exceed their liquids' measured surface tensions), were 1.3 J/m² too high on average, and their differences hardly beat predicting none (1.15 against 1.26 J/m²). The work functions of 41 faces, nearly all of elements, were 0.31 eV off, and 0.11 eV too low on average. Works between other compounds, and the distance, are unchecked. About a fifth of the library was added after this comparison: most of its magnets, ordered alloys and semimetals, every crystal of over 24 atoms, and those with Pr, Nd or a noble gas.", "properties": {"work of separation": {"bar": "missed, with an error in a change of 1.18 J/m², against a bar of 0.45 and 1.44 for predicting no change", "least_change_taken_as_resolved": "1.45 J/m²"}, "contact potential": {"bar": "missed, with an error in a change of 0.41 eV, against a bar of 0.30 and 0.82 for predicting no change", "least_change_taken_as_resolved": "0.45 eV"}}}, "warnings": ["Nothing tests how far the two crystals would react in time, or whether this interface could be grown. Other faces, endings or oxygen contents can give very different values."], "substrate": {"formula": "Nb3B2", "space_group": "P4/mbm", "lattice_lengths_A": [6.195, 6.195, 3.289], "face": "(100)", "cells_in_the_ending": 1, "outer_planes_before_relaxing": "Nb, B at 0.5 Å, Nb at 1.1 Å, B at 1.8 Å", "on_the_relaxed_bare_face": "each element's outermost atom lies at a depth of 0.0 Å for Nb and 0.5 Å for B", "bare_work_function_eV": 3.97}, "film": {"formula": "PtAl", "space_group": "P2_13", "lattice_lengths_A": [4.869, 4.869, 4.869], "face": "(111)", "cells_in_the_ending": 1, "outer_planes_before_relaxing": "PtAl, Pt₃ at 1.1 Å, Al₃ at 1.9 Å, PtAl at 2.9 Å", "on_the_relaxed_bare_face": "each element's outermost atom lies at a depth of 0.0 Å for Pt and 0.1 Å for Al", "note": "The lattice lengths are the unstrained crystal's, and the bare levels the strained film's.", "bare_work_function_eV": 4.66}, "fit": "1 cell of PtAl(111) on 2 of Nb₃B₂(100), with [1-10] along [001], in 40.8 Å² and 80 atoms; the film is strained by +3.9% and −4.5% in the plane and +0.6% along its normal", "values": {"work_of_separation_J_per_m2": 4.62, "shortest_distance_across_A": 2.2, "contact_potential_eV": 0.69}, "standard_errors": {"work_of_separation_J_per_m2": 0.05, "contact_potential_eV": 0.25, "shortest_distance_across_A": 0.03}, "definitions": {"work_of_separation_J_per_m2": "The energy to part the interface into two relaxed slabs, with the film still strained.", "shortest_distance_across_A": "The shortest distance between an atom of the substrate and one of the film.", "contact_potential_eV": "The film's work function less the substrate's, on the bare faces that join.", "standard_errors": "Rough allowances for tied endings, a field in a slab, charge in r²SCAN's bands or a semimetal's gap on the k-mesh. They aren't statistical, and leave out the method's own error."}, "search": ["the learned potential PET-MAD, with D3's dispersion, relaxed 126 placings of 9 pairs of endings, and has a work of separation of 4.91 J/m² for this one", "Nb₃B₂ ends, before relaxing and in one cell of its face, in Nb, B at 0.5 Å, Nb at 1.1 Å, B at 1.8 Å", "PtAl ends, before relaxing and in one cell of its face, in PtAl, Pt₃ at 1.1 Å, Al₃ at 1.9 Å, PtAl at 2.9 Å", "PtAl is chiral, and the search may have laid it in either hand"], "other_endings": ["in the same DFT with Nb₃B₂ ending in Nb, B at 0.7 Å, Nb at 1.1 Å, Nb at 2.0 Å, which ranks 0.22 J/m² behind: contact potential +1.18 eV and work of separation 4.73 J/m², with a bare work function of 3.48 eV for Nb₃B₂ and Pt–B nearest across (its joined cell's furthest atom, of Pt, moved 1.26 Å; less sure, for a rearranged joined cell)", "in the same DFT with Nb₃B₂ ending in B, Nb at 0.5 Å, Nb at 1.3 Å, B at 1.8 Å, which ranks 0.46 J/m² behind: contact potential +0.13 eV and work of separation 4.50 J/m², with a bare work function of 4.53 eV for Nb₃B₂ and Pt–B nearest across (its joined cell's furthest atom, of Pt, moved 1.39 Å; less sure, for a rearranged joined cell)", "another pair of endings ties with the first, in this ranking or in the potential's alone, so its values could have come first"], "bonding": "shortest distance across 2.20 Å (Pt–B, the film's atom first); contacts within 1.17 times their covalent radii and 0.7 Å of both atoms' shortest: Pt–B 4.9 per nm² at 2.20–2.21 Å, Pt–Nb 27.0 per nm² at 2.65–3.27 Å, Al–Nb 9.8 per nm² at 2.68–3.02 Å", "structure": {"cell_A": [[-6.578, 0.0, 0.0], [-3.289, -6.195, 0.0], [0.0, 0.0, 38.4]], "symbols": "Nb B Nb B Nb Nb B Nb B Nb Nb B Nb B Nb Nb B Nb B Nb Nb B Nb B Nb Nb B Nb B Nb Nb B Nb B Nb Nb B Nb B Nb Al Al Al Pt Pt Pt Al Pt Al Al Al Pt Pt Pt Al Pt Al Al Al Pt Pt Pt Al Pt Al Al Al Pt Pt Pt Al Pt Al Al Al Pt Pt Pt Al Pt", "substrate_atoms": 40, "positions_from_the_learned_potential_A": [[-4.93, -5.26, 6.54], [-6.58, -0.56, 7.03], [-6.58, -3.09, 7.36], [-6.58, -5.46, 8.22], [-4.93, -1.09, 8.63], [-4.93, -4.19, 9.48], [-6.58, -2.45, 9.92], [-6.58, -6.19, 10.59], [-6.58, -3.75, 11.23], [-4.93, -1.99, 11.68], [-4.93, -5.09, 12.57], [-6.58, -0.66, 13.02], [-6.58, -3.1, 13.66], [-6.58, -5.55, 14.33], [-4.93, -1.1, 14.77], [-4.93, -4.18, 15.59], [-6.54, -2.39, 16.06], [-6.57, -6.16, 16.89], [-6.55, -3.7, 17.22], [-4.93, -2.0, 17.81], [-8.22, -5.26, 6.54], [-3.29, -0.56, 7.03], [-3.29, -3.09, 7.36], [-3.29, -5.46, 8.22], [-1.64, -1.09, 8.63], [-8.22, -4.19, 9.48], [-3.29, -2.45, 9.92], [-3.29, -6.19, 10.59], [-3.29, -3.75, 11.23], [-1.64, -1.99, 11.68], [-8.22, -5.09, 12.57], [-3.29, -0.65, 13.02], [-3.28, -3.09, 13.67], [-3.29, -5.55, 14.32], [-1.65, -1.11, 14.78], [-8.23, -4.23, 15.65], [-3.31, -2.4, 16.11], [-0.06, -0.01, 16.81], [-3.29, -3.74, 17.33], [-1.62, -2.12, 17.73], [-3.79, -5.98, 31.8], [-8.02, -3.86, 31.84], [-4.26, -0.98, 31.86], [-3.75, -3.39, 31.17], [-6.06, -5.3, 31.16], [-6.38, -2.14, 31.19], [-2.09, -1.56, 30.32], [-8.64, -5.66, 29.94], [-6.97, -3.83, 29.16], [-4.76, -1.93, 29.15], [-4.36, -5.0, 29.15], [-7.04, -1.3, 28.27], [-2.7, -3.19, 28.27], [-3.08, -0.14, 28.3], [-8.68, -5.66, 27.4], [-5.34, -3.61, 27.2], [-3.69, -1.77, 26.35], [-4.75, -6.05, 26.33], [-7.63, -2.94, 26.34], [-7.03, -5.41, 25.44], [-5.99, -1.14, 25.45], [-3.1, -4.24, 25.48], [-5.39, -3.59, 24.58], [-2.06, -1.54, 24.38], [-3.7, -5.9, 23.53], [-8.02, -3.97, 23.52], [-4.34, -0.87, 23.52], [-3.73, -3.35, 22.67], [-5.99, -5.25, 22.6], [-6.39, -2.17, 22.64], [-2.08, -1.54, 21.78], [-8.58, -5.62, 21.6], [-6.92, -3.78, 20.5], [-4.74, -1.87, 20.78], [-4.32, -5.09, 20.8], [-6.9, -1.18, 19.82], [-2.79, -3.21, 19.88], [-3.11, -0.28, 19.76], [-8.56, -5.41, 18.93], [-4.97, -4.6, 18.46]], "relaxed_positions_A": [[-4.93, -5.26, 6.54], [-6.58, -0.56, 7.03], [-6.58, -3.09, 7.36], [-6.58, -5.46, 8.22], [-4.93, -1.09, 8.63], [-4.93, -4.19, 9.48], [-6.58, -2.45, 9.92], [-6.58, -6.19, 10.59], [-6.58, -3.75, 11.23], [-4.93, -1.99, 11.68], [-4.93, -5.09, 12.57], [-6.58, -0.65, 13.03], [-6.58, -3.09, 13.66], [-6.58, -5.54, 14.36], [-4.94, -1.08, 14.78], [-4.94, -4.18, 15.61], [-6.55, -2.37, 16.05], [-6.58, -6.16, 16.89], [-6.55, -3.66, 17.26], [-4.94, -1.97, 17.81], [-8.22, -5.26, 6.54], [-3.29, -0.56, 7.03], [-3.29, -3.09, 7.36], [-3.29, -5.46, 8.22], [-1.64, -1.09, 8.63], [-8.22, -4.19, 9.48], [-3.29, -2.45, 9.92], [-3.29, -6.19, 10.59], [-3.29, -3.75, 11.23], [-1.64, -1.99, 11.68], [-8.22, -5.09, 12.57], [-3.29, -0.65, 13.04], [-3.28, -3.09, 13.67], [-3.29, -5.54, 14.33], [-1.64, -1.09, 14.8], [-8.23, -4.22, 15.68], [-3.31, -2.38, 16.11], [-0.06, 0.01, 16.83], [-3.29, -3.69, 17.38], [-1.61, -2.1, 17.75], [-3.79, -5.99, 31.87], [-8.01, -3.87, 31.91], [-4.25, -0.99, 31.92], [-3.74, -3.4, 31.24], [-6.05, -5.3, 31.23], [-6.37, -2.14, 31.25], [-2.08, -1.56, 30.38], [-8.63, -5.66, 30.01], [-6.96, -3.83, 29.22], [-4.75, -1.94, 29.21], [-4.35, -5.01, 29.21], [-7.03, -1.3, 28.33], [-2.7, -3.2, 28.34], [-3.07, -0.14, 28.37], [-8.67, -5.66, 27.46], [-5.33, -3.61, 27.26], [-3.69, -1.77, 26.42], [-4.74, -6.05, 26.4], [-7.62, -2.95, 26.4], [-7.02, -5.41, 25.51], [-5.98, -1.14, 25.52], [-3.09, -4.25, 25.54], [-5.38, -3.59, 24.64], [-2.05, -1.54, 24.45], [-3.69, -5.91, 23.59], [-8.02, -3.95, 23.58], [-4.32, -0.87, 23.57], [-3.73, -3.35, 22.71], [-5.98, -5.24, 22.66], [-6.39, -2.17, 22.69], [-2.08, -1.54, 21.8], [-8.57, -5.62, 21.67], [-6.91, -3.8, 20.56], [-4.72, -1.86, 20.82], [-4.31, -5.11, 20.84], [-6.87, -1.18, 19.86], [-2.79, -3.25, 19.91], [-3.08, -0.31, 19.76], [-8.54, -5.45, 19.0], [-4.96, -4.58, 18.48]], "largest_force_eV_per_A": 0.031}, "run_times": ["structure search with the learned potential PET-MAD and D3 (80 atoms): 307 s on 16 vCPUs (Intel Xeon).", "r²SCAN+rVV10 relaxation of a slab in our DFT code, 7 runs (40 to 80 atoms): 55 to 257 s each on 16 vCPUs (AMD EPYC, Intel Xeon).", "r²SCAN+rVV10 single point of a slab in our DFT code, 7 runs (40 to 80 atoms): 31 to 169 s each on 16 vCPUs (AMD EPYC, Intel Xeon)."]}